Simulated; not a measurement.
{"formula": "WP4O12", "space_group": "C2/c", "property": "relaxed structure and formation energy", "method": {"name": "r²SCAN+U (U = 3 eV on W)", "program": "dft", "known_error": "On oxides and halides with a U in our tests, it missed measured formation enthalpies by 0.03 eV per atom and volumes by 1% on average. Its competing phases and elements may have used any of our builds. Put on one zero, their energies agreed within 0.13 meV per atom in nine of ten, but about one magnetic run in fifty ended in another state."}, "notes": ["The values with spin–orbit coupling rest on a further run, with no atom moved and the spins started along c. All the others leave it out.", "The hull is built from a list of measured and predicted phases of these elements, in the same method. Most of those were relaxed by a learned potential and then loosely by DFT, which in a few left the potential's cell as it was.", "The energies of the metals with a U, and of O₂, F₂ and Cl₂, each have a shift that is fitted to measured formation enthalpies.", "A label such as P1 counts that element's sites, in the structure's order.", "The formation energy is relative to W's fitted energy, black P (measured enthalpies usually start from red P or else from white P, which lies higher) and O₂'s fitted energy.", "The formation energy isn't corrected for spin–orbit coupling.", "The gap in r²SCAN+U may be too narrow, but a U on Mo or W can also open a gap in a crystal that is really a metal.", "The magnetic orders were compared without spin–orbit coupling, which is strong on W, and can change which is lowest.", "r²SCAN+U can choose the wrong magnetic order, or give one to a crystal that really has none."], "caution": "Some of these results are doubtful; see the notes after them.", "values": {"formation_energy_eV_per_atom": -2.279, "energy_above_hull_meV_per_atom": 10, "band_gap_eV": 2.34, "gap_is_direct": true, "least_direct_gap_eV": 2.34, "density_g_per_cm3": 3.57, "volume_Å3_per_atom": 13.68, "magnetic_order": "antiferromagnetic", "kind_of_order_is_decided_in_this_method": true, "net_moment_μB_per_formula_unit": 0.0, "band_gap_with_spin_orbit_eV": 2.23, "dimensions_of_bonding": 3, "is_polar": false, "nearest_neighbours_Å": {"P–O": 1.45, "W–O": 1.97}, "neighbours": {"W": "6 O (2 at 1.97, 2 at 2.02 and 2 at 2.08 Å) [WO₆ octahedron]", "P1 and P2": "4 O at 1.45 to 1.62 Å", "O1, O2 and O3": "1 P at 1.49 to 1.52 Å and 1 W at 1.97 to 2.08 Å (P–O–W 142 to 153°)", "O4 and O6": "2 P at 1.57 to 1.62 Å (132 to 137° apart)", "O5": "1 P at 1.45 Å"}, "lowest_mixture_of_other_formulas": [{"formula": "WP2O7", "space_group": "P2_1", "share_of_atoms": 0.588, "formation_energy_eV_per_atom": -2.334, "structure_is_from": "the Materials Project"}, {"formula": "P2O5", "space_group": "Pnma", "share_of_atoms": 0.412, "formation_energy_eV_per_atom": -2.224, "structure_is_from": "the Materials Project"}], "energy_above_that_mixture_meV_per_atom": 10}, "structure": {"cell": {"a": 14.895, "b": 7.362, "c": 9.437, "beta": 116.02}, "sites": [["W", "4e", 0, 0.1697, 0.25], ["P", "8f", 0.1253, 0.1505, 0.6582], ["P", "8f", 0.1651, 0.4573, 0.2103], ["O", "8f", 0.0483, 0.1739, 0.4927], ["O", "8f", 0.0976, 0.0274, 0.7608], ["O", "8f", 0.1007, 0.3539, 0.2705], ["O", "8f", 0.1523, 0.3354, 0.7497], ["O", "8f", 0.1563, 0.4263, 0.0526], ["O", "8f", 0.2234, 0.0793, 0.6525]], "relaxed_in": "r²SCAN+U (U = 3 eV on W)", "before_relaxation": {"source": "a calculated one from the Alexandria database", "space_group": "C2/c", "cell": {"a": 15.144, "b": 7.443, "c": 9.679, "beta": 115.66}, "sites": [["W", "4e", 0, 0.1664, 0.25], ["P", "8f", 0.1276, 0.1504, 0.6557], ["P", "8f", 0.1632, 0.4558, 0.2035], ["O", "8f", 0.0559, 0.1686, 0.491], ["O", "8f", 0.0965, 0.03, 0.7539], ["O", "8f", 0.0985, 0.3546, 0.2621], ["O", "8f", 0.1501, 0.3368, 0.7423], ["O", "8f", 0.1559, 0.4245, 0.0496], ["O", "8f", 0.2273, 0.0795, 0.6594]]}}, "notes_on_the_results": {"notes": ["DFT reaches this structure both by itself and after a learned potential has taken the relaxation's first steps. No distortion of lower symmetry was looked for, except any that an order of spins or orbitals brings, so the crystal may be unstable against one.", "Through its 6 O, W shares corners with 6 P. Through its 4 O, P1 shares corners with 2 W and 2 P (P–O–P 132 to 137°). Through its 4 O, P2 shares corners with 1 W and 2 P (P–O–P 132 to 137°).", "Occupations of the d shells' natural orbitals, out of 1 for each spin, with U = 3 eV on W: W, majority 0.98 × 2, 0.32, 0.27, 0.22 and minority 0.29, 0.26, 0.18, 0.13, 0.12.", "The electrons with a U may settle in several states, and this is the lowest that a search found in this cell.", "The band gap is direct, at Γ. The valence bands are as high at a point near k = (0, 0.27, 0), to within 0.01 eV. Here k is in the reciprocal axes of the conventional cell."]}, "run_times": {"relaxation_and_ground_state": ["The learned potential PET-MAD, first guess at the structure, which DFT may not use (34 atoms): 12 s on 4 vCPUs (Intel Xeon).", "r²SCAN+U single point, 18 runs (spin-polarised): from 11 s (34 atoms, 3×3×3 k-mesh) to 53 s (34 atoms, 100 k-points) on 16 vCPUs (AMD EPYC), summing to 6.2 min.", "r²SCAN+U single point, 3 runs (34 atoms, light settings): from 15 s (3×3×3 k-mesh) to 31 s (12 k-points, spin-polarised) on 4 vCPUs (AMD EPYC), summing to 74 s.", "r²SCAN+U search for the lowest filling of the orbitals, 3 runs (34 atoms, 9 k-points, spin-polarised, light settings): 38 s to 7.6 min each on 4 vCPUs (AMD EPYC), summing to 15 min.", "r²SCAN+U relaxation, 2 runs (34 atoms, spin-polarised): 25 s (16 k-points, 9 steps) and 39 s (3×3×3 k-mesh, 11 steps) on 16 vCPUs (AMD EPYC).", "r²SCAN+U single point with band energies, 3 runs (34 atoms, spin-polarised): from 24 s (16 k-points, bands at 12 k-points) to 85 s (100 k-points, bands at 66 k-points) on 16 vCPUs (AMD EPYC), summing to 2.9 min.", "r²SCAN+U+SOC single point with band energies (34 atoms, 16 k-points, bands at 12 k-points): 3.5 min on 16 vCPUs (AMD EPYC).", "r²SCAN+U+SOC single point with band energies (34 atoms, 16 k-points, with a search for the band edges over many further k-points): 25 min on 32 vCPUs (AMD EPYC).", "Together these used 18 vCPU-hours."]}}